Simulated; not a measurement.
{"formula": "BaS2", "space_group": "Immm", "property": "infrared spectrum", "method": {"name": "r²SCAN+rVV10, from the harmonic vibrations at Γ and the Born charges, with the response to a field in r²SCAN", "program": "dft", "known_error": "In our tests of r²SCAN on 200 measured infrared and Raman lines of 41 crystals, half of the frequencies were within 1.6% and nine in ten within 7%, soft ones worst, but no intensity was compared with a measurement."}, "notes": ["Only a few kinds of bond are examined in naming a mode's motion, so it may also stretch others.", "The lines are at their harmonic, transverse frequencies. Stability away from Γ wasn't calculated. Intensities are areas, averaged over directions and for a mole of the formula as it's written. A relative one has the largest as 100, and is null where symmetry forbids the line. Brackets give the direction of the field that is absorbed. Only the main shares of the kinetic energy are given.", "The remaining notes are on the crystal's structure and ground state.", "The gap in r²SCAN+rVV10 is typically 20 to 30% too narrow, by our tests."], "values": {"infrared_active_lines": 3, "strongest_line_cm-1": 156, "its_intensity_km_per_mol": 217, "total_intensity_km_per_mol": 494, "highest_polar_longitudinal_frequency_cm-1": 233, "lines": [{"frequency_cm-1": 99, "symmetry": "B3u (∥ a)", "relative_intensity": 51, "raman_active": false, "kinetic_energy": "S 68%, Ba 32%", "motion": "shifts S₂ groups"}, {"frequency_cm-1": 146, "symmetry": "B1g", "relative_intensity": null, "raman_active": true, "kinetic_energy": "S 100%", "motion": "turns S₂ groups"}, {"frequency_cm-1": 151, "symmetry": "B2u (∥ b)", "relative_intensity": 76, "raman_active": false, "kinetic_energy": "S 68%, Ba 32%", "motion": "shifts S₂ groups"}, {"frequency_cm-1": 156, "symmetry": "B1u (∥ c)", "relative_intensity": 100, "raman_active": false, "kinetic_energy": "S 68%, Ba 32%", "motion": "shifts S₂ groups"}, {"frequency_cm-1": 165, "symmetry": "B2g", "relative_intensity": null, "raman_active": true, "kinetic_energy": "S 100%", "motion": "turns S₂ groups"}, {"frequency_cm-1": 485, "symmetry": "Ag", "relative_intensity": null, "raman_active": true, "kinetic_energy": "S 100%", "motion": "stretches S–S"}]}, "structure": {"cell": {"a": 5.315, "b": 5.622, "c": 6.036}, "sites": [["Ba", "2a", 0, 0, 0], ["S", "4f", 0.3015, 0.5, 0]], "relaxed_in": "r²SCAN+rVV10", "starting_structure": "a calculated one from the Alexandria database"}, "ground_state": {"method": "r²SCAN+rVV10", "program": "dft", "energy_above_hull_meV_per_atom": 49, "magnetic_order": "none"}, "notes_on_the_results": {"notes": ["By symmetry, the optical modes are Ag + B1g + B2g, seen in Raman spectra alone; and B1u + B2u + B3u, seen in infrared spectra alone.", "The Born charges, as means over directions and each element's atoms, are 2.69 for Ba and −1.35 for S.", "The remaining notes are on the crystal's structure and ground state.", "Another structure of this formula, a measured one (COD 2106695) in space group C2/c, lies 43 meV per atom below the crystal."]}, "run_times": {"this_property": ["r²SCAN+rVV10 finite-difference Γ-point phonons with their ground state (3 atoms, 192 k-points): 16 s on 16 vCPUs (Intel Xeon).", "r²SCAN DFPT permittivity and Born charges with their ground state (3 atoms, 192 k-points, 9×9×9 k-mesh for the density and further k-points of its own for the field's response): 80 s on 4 vCPUs (Intel Xeon).", "Together these used 9.6 vCPU-minutes."]}}